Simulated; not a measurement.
{"formula": "Zr6PtBi", "space_group": "Pm-3", "property": "plasma frequency and Fermi velocity", "method": {"name": "r²SCAN", "program": "The DFT code and BoltzTraP2 26.3.1", "known_error": "In our tests on 28 metals, its plasma frequencies missed the measured ones by 13% in the median and were mostly too high, most of all in the magnets Fe and FeSn, at 1.7 and 2.6 times the measured."}, "notes": ["BoltzTraP2 interpolated the bands from 1168 irreducible k-points. The sums over the Fermi surface are at 300 K, without spin–orbit coupling. The plasma frequency is Drude's, unscreened. All electrons are taken to have one mean free path λ, which isn't calculated. Correlations that make electrons heavier are left out."], "values": {"plasma_frequency_eV": 2.44, "rms_fermi_velocity_1e5_m_per_s": 3.11, "resistivity_times_mean_free_path_1e-16_ohm_m2": 28.2}, "structure": {"cell": {"a": 5.558}, "sites": [["Zr", "6f", 0.239, 0, 0.5], ["Pt", "1a", 0, 0, 0], ["Bi", "1b", 0.5, 0.5, 0.5]], "relaxed_in": "r²SCAN", "starting_structure": "a calculated one from the Alexandria database"}, "ground_state": {"method": "r²SCAN", "program": "dft", "energy_above_hull_meV_per_atom": 54, "magnetic_order": "none"}, "notes_on_the_results": {"notes": ["On their own k-mesh, these sums have 0.50 states per eV and atom at the Fermi level."]}, "run_times": {"this_property": ["r²SCAN single point with band energies, 2 runs (8 atoms, 250 k-points): 19 s (bands at 35 k-points) and 27 s (bands at 88 k-points) on 4 vCPUs (Intel Xeon).", "r²SCAN single point with band energies, 7 runs (8 atoms, 250 k-points): from 9 s to 42 s (both of those: bands at 320 k-points) on 16 vCPUs, summing to 2.0 min.", "BoltzTraP2, band interpolation and Boltzmann transport, 5 runs (8 atoms): from 4 s (8 bands, 88 irreducible k-points) to 19 s (9 bands, 1,168 irreducible k-points) on 4 vCPUs (Intel Xeon), summing to 40 s.", "Together these used 38 vCPU-minutes."]}}